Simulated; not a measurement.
{"formula": "MnAl", "space_group": "P4/mmm", "property": "magnetic ground state among collinear orders", "method": {"name": "r²SCAN", "program": "dft", "known_error": "On metals of V to Ni other than oxides and halides in our tests, it told rightly whether a magnet has a net moment or is an antiferromagnet in 82 of 96, made strong magnets' net moments 14% too large on average, and gave moments to 13 of 22 that have no magnetic order."}, "notes": ["The moments are spins alone, and a site's is that within a sphere whose radius is about 0.4 of its atom's shortest bond.", "r²SCAN can give a metal moments that are too large, or that the real one lacks, and can choose the wrong order.", "r²SCAN's large moments on Mn made several metals' volumes over 5% too large in our tests."], "caution": "Some of these results are doubtful; see the notes after them.", "structure": {"cell": {"a": 2.786, "c": 3.578}, "sites": [["Mn", "1a", 0, 0, 0], ["Al", "1d", 0.5, 0.5, 0.5]], "relaxed_in": "r²SCAN", "starting_structure": "a calculated one from the Materials Project"}, "values": {"magnetic_order": "antiferromagnetic", "kind_of_order_is_decided_in_this_method": true, "net_moment_μB_per_formula_unit": 0.0, "site_moments_μB": {"Mn": [3.16, -3.16]}, "list_of_orders": [{"order": "the ground state's order (spins opposed in none of the Mn–Mn pairs at 2.71 Å, all at 3.64 Å and none at 3.84 Å)", "energy_meV_per_magnetic_atom": -26}, {"order": "spins opposed in none of the Mn–Mn pairs at 2.71 Å, half at 3.64 Å and none at 3.84 Å", "energy_meV_per_magnetic_atom": -18.6}, {"order": "parallel spins", "energy_meV_per_magnetic_atom": 0}, {"order": "spins opposed in all of the Mn–Mn pairs at 2.71 Å, none at 3.64 Å and none at 3.84 Å", "energy_meV_per_magnetic_atom": 38}]}, "measured": ["The measured magnetic order is ferromagnetic (quoted by Kota and Sakuma, arXiv:1307.5961, 2013).", "A real order can be non-collinear, or repeat over a longer distance than any of the few arrangements that are calculated."], "ground_state": {"method": "r²SCAN", "program": "dft", "energy_above_hull_meV_per_atom": 0}, "notes_on_the_results": {"notes": ["By their coarse meshes of k-points, the list's energies can be several meV off.", "Spins are parallel out to 2.79 Å, and opposed in all of the Mn–Mn pairs at 3.58 Å and in none at 3.94 Å. The spins form alternating (001) layers, 3.6 Å apart.", "This is the lowest state found from nine collinear starts. The list's distances and energies, per Mn, are from rougher runs with fewer k-points, on the structure relaxed from parallel spins. With the two compared states relaxed and with the full k-points, this state lies 48 meV per Mn below parallel spins. The list leaves out further states, from +62 up."]}}